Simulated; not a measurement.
{"step": "TaNBr4* + H* → TaNBr3* + HBr*", "face": "ε-TaN(10-11)", "about": "Part of a network of reactions for the thermal atomic layer deposition of TaN on itself. The slab was cut from the crystal at rev-vdW-DF2's lattice (a = 5.210, c = 2.913 Å), and is 9.2 Å thick, with its lowest 58% of atoms held and N outermost. In rev-vdW-DF2 it had the lowest surface energy of 12 endings with the film's own formula, of 4 low-index faces that aren't polar, each in its smallest cell. In rev-vdW-DF2's tests of this slab with Cl, CO and an adatom, a finer k-mesh than the energies' moved an energy of adsorption by up to 0.02 eV (0.7%), a wider cell (where the site was the same) by 0.006 eV (0.3%), and more held layers by 0.03 eV (1.1%), where the percentages are of those energies' mean size. Vibrations are taken on a rigid slab, so by the reduced mass the stretch of a bond to one of its N, other than H's, can be a quarter or more too low. The film is taken to be this form of the crystal, though it may grow in another, or be amorphous.", "method": "Plane-wave PAW DFT in our DFT code. rev-vdW-DF2 made the structures and vibrations, from starts that learned potentials proposed, and r²SCAN+rVV10, optB88-vdW and RPBE are single points on those structures. optB88-vdW is close kin to rev-vdW-DF2, so their agreement shows little, and RPBE has no dispersion, so it binds large fragments too weakly. A star marks what is adsorbed. Each fragment is alone in its cell on a clean face, where a film that grows is crowded and rough. Energies are electronic, with no zero-point energy unless they say so. The slab is Ta48N48, with its lowest 56 atoms held, in a cell of 1.12 nm² by 27.5 Å, with a dipole correction. Its k-mesh is 2×2 shifted for structures and 3×3 shifted for energies, which are extrapolated from a Gaussian smearing of 0.2 eV. Each energy had a search for lower electronic states. rev-vdW-DF2's also tested for a magnet, and the other methods have spin only where it found one. Wavenumbers are with the slab held still, so by the reduced mass the stretch of a bond to one of its atoms is too low, by up to about half where that atom is much the lighter. Reactants and products are each at their lowest found, and apart, from runs that aren't among those timed here. Atoms count as bonded within 1.22 times the sum of their covalent radii plus 0.1 Å, and hollows of different stacking aren't told apart.", "search": "The learned potential PET-MAD began 36 scans and 80 guesses with the bonds half made, and refined the lowest. Another learned potential climbed from 32 copies of the lowest tops. A second search began from a low pose of TaNBr4* that DFT had relaxed. DFT tried 1 of the lowest paths, and a lower one may exist. Moves between sites and conformers are taken to be faster than the step. One calculator jumped between all these structures, which is the likely cause of any warning on its trajectory's energy.", "known_errors": ["Against 15 barriers of small molecules on Ru, Rh, Ir and NiAl, derived from measurements (three are those of functionals that match molecular beams, one of them RPBE), the mean absolute error was 0.41 eV (46% of the mean size) in rev-vdW-DF2, 0.50 (55%) in r²SCAN+rVV10, 0.35 (39%) in optB88-vdW and 0.16 (18%) in RPBE. On average rev-vdW-DF2 put the 7 from the gas 0.56 eV (77%) too low, the 5 splittings on the surface 0.29 eV (31%) too low and the 3 recombinations 0.28 eV (22%) too high. In rev-vdW-DF2, 29 differences between them of over 0.2 eV (0.87 on average) were 58% off, and 86% had the right sign. So rev-vdW-DF2 missed our pass mark (0.2 eV and 25%, with differences under 50% off and 85% right in sign). RPBE met it. Trends between faces are barely tested. No measured case had a halogen, a precursor or a large ligand, or was on Mo or a silicide.", "In all 26 whole reactions that were checked against tabulated enthalpies (of metal halides, carbonyls and RuO₄), all four methods put the way from the gaseous precursor to the film too far uphill, by a mean 1.6 to 1.9 eV a molecule (47% to 57% of the mean size). Their spread doesn't show this error, and how it's shared among the steps is unknown.", "A random 162 steps were searched again on PET-MAD alone, about three times as hard and from another seed. In rev-vdW-DF2 its top was over 0.1 eV lower (about 14% of a typical barrier) in 24, and that much higher in 11. Only 10 of the lower ones were converged saddles that lead to the products, and those were at most 0.5 eV lower.", "As a test of the program alone, VASP made r²SCAN+rVV10 single points on the same structures for 1099 steps of smaller fragments without spin. Its barriers differed from our DFT code's by a mean 0.004 eV (0.6% of their mean size), and by at most 0.03."], "outcome": "On the lowest proposed path DFT couldn't converge this step's saddle, so the barrier is only an estimate, which may be too high or too low. The top is no stationary point: DFT relaxed it with its reacting coordinates held where PET-MAD's path was highest, and with springs on any other bond within the adsorbate that was about to part. ", "reaction_energy_eV": {"rev-vdW-DF2": 1.38, "r²SCAN+rVV10": 1.49, "optB88-vdW": 1.42, "RPBE": 1.19, "range": "0.30 eV, 22% of their mean size (0.11 eV without RPBE)", "signs": "agree"}, "in_rev-vdW-DF2": {"apart": {"TaNBr4*": "Ta to 1 N and 2 Ta; Br to 1 Ta (×3); N to 2 Ta", "H*": "H to 2 Ta", "TaNBr3*": "Ta to 1 N and 2 Ta; Br to 1 Ta (×2); N to 2 Ta", "HBr*": "Br to 1 Ta"}, "at_the_top": {"bonds_to_the_slab_Å": {"Ta1–N(s)": [2.02], "Ta1–Ta(s)": [2.9, 2.93, 3.54], "Br2–Ta(s)": [2.56], "Br3–Ta(s)": [2.71], "Br4–Ta(s)": [2.58], "N6–Ta(s)": [2.11, 2.17], "H7–Ta(s)": [1.79, 1.83]}, "own_bonds_Å": {"Ta1–Br3": 2.61, "Ta1–Br4": 3.13, "Ta1–Br5": 2.48, "Ta1–N6": 1.86}, "bader_charge_e": -1.95, "bader_charges_e": {"Ta1": 1.92, "Br2": -0.52, "Br3": -0.51, "Br4": -0.55, "Br5": -0.53, "N6": -1.4, "H7": -0.36}, "work_function_eV": {"clean": 4.28, "with_it": 5.04}, "d_band_centre_of_the_bonded_atoms_when_clean_eV": 0.94, "largest_move_of_a_slab_atom_Å": 0.44, "wavenumbers_cm-1": "612i 30i 28 40 49 64 72 85 97 122 131 157 175 184 203 253 343 468 827 1263 1903", "structure_Å": "Ta1 0.00 0.00 1.53; Br2 -2.03 3.75 1.73; Br3 -2.51 0.20 2.19; Br4 -0.99 -2.96 1.79; Br5 1.37 -0.18 3.59; N6 0.03 1.62 0.63; H7 -3.06 2.36 -0.87; Ta(s) 0.64 0.71 -1.24; Ta(s) -2.87 0.63 -0.45; Ta(s) -0.63 -1.93 -0.55; N(s) 1.10 -0.94 0.13; Ta(s) -0.69 3.32 -0.40; Ta(s) -4.61 3.28 -1.20"}}, "run_times": ["a search for a fragment's poses with the learned potential PET-MAD (102 atoms): 802 s on 16 vCPUs (AMD EPYC).", "a search for a step's saddles with the learned potential PET-MAD, 2 runs (103 atoms): 1,505 to 1,797 s each on 16 vCPUs (AMD EPYC, Intel Xeon).", "rev-vdW-DF2 search for a saddle and its ends in our DFT code, with the learned potential PET-MAD choosing the steps (103 atoms): 1,864 s on 16 vCPUs (Intel Xeon).", "rev-vdW-DF2 relaxation of a slab in our DFT code (96 atoms): 72 s on 16 vCPUs (AMD EPYC).", "rev-vdW-DF2 single point on a slab in our DFT code, with a search for lower electronic states, 3 runs (96 to 103 atoms): 88 to 2,256 s each on 16 vCPUs (AMD EPYC, Intel Xeon).", "r²SCAN+rVV10 single point on a slab in our DFT code, with a search for lower electronic states, 2 runs (96 to 103 atoms): 280 to 521 s each on 16 vCPUs (AMD EPYC, Intel Xeon).", "optB88-vdW single point on a slab in our DFT code, with a search for lower electronic states, 2 runs (96 to 103 atoms): 106 to 127 s each on 16 vCPUs (AMD EPYC, Intel Xeon).", "RPBE single point on a slab in our DFT code, with a search for lower electronic states, 2 runs (96 to 103 atoms): 103 to 167 s each on 16 vCPUs (Intel Xeon).", "searches for saddles and their ends with a learned potential, and not DFT (103 atoms): 32 s on one shared H100.", "rev-vdW-DF2 force constants of an adsorbate by finite differences in our DFT code, 2 runs (103 atoms): 605 to 745 s each on 16 vCPUs (AMD EPYC, Intel Xeon)."]}